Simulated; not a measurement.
{"formula": "K2Zn3O4", "space_group": "C2/c", "property": "dielectric response", "method": {"name": "r²SCAN perturbation theory, at 0 K", "program": "dft", "known_error": "In our tests against measurements, in r²SCAN, electronic permittivities of main-group and closed-shell compounds were typically 4% too high (65 crystals), and static ones under 20 were 4% off (85, mostly measured at room temperature)."}, "notes": ["The indices and the reflectance, at normal incidence, hold well below the gap and above the vibrations, and the polarisability is by Clausius and Mossotti's relation. A single permittivity is a mean over directions, and the single index and the reflectance follow from the mean electronic permittivity. The principal indices are listed lowest first, and the birefringence is their spread.", "Tensors have x along a and y in the plane of a and b, and a Born tensor is that of the atom at its site's listed position, with a row for each direction of the field. An element's sites are numbered in the structure's order.", "The listed frequencies are harmonic, at Γ and transverse, with each degenerate set given once. Stability away from Γ wasn't calculated.", "The remaining notes are on the crystal's structure and ground state.", "The gap of an oxide of Zn, Cd, In or tetravalent Sn in r²SCAN is often half the real one."], "structure": {"cell": {"a": 14.745, "b": 6.359, "c": 5.707, "beta": 102.75}, "sites": [["K", "8f", 0.1185, 0.1218, 0.4875], ["Zn", "4e", 0, 0.5188, 0.25], ["Zn", "8f", 0.1914, 0.3829, 0.0853], ["O", "8f", 0.0584, 0.3221, 0.0436], ["O", "8f", 0.2363, 0.376, 0.7833]], "relaxed_in": "r²SCAN", "starting_structure": "a calculated one from the Materials Project"}, "values": {"static_permittivity": 9.7, "electronic_permittivity": 3.51, "ionic_permittivity": 6.19, "refractive_index": 1.87, "principal_refractive_indices": [1.848, 1.879, 1.892], "birefringence": 0.043, "reflectance_below_the_gap": 0.092, "electronic_polarisability_Å3_per_formula_unit": 14.2, "static_permittivity_tensor": [[10.3, 0, -0.82], [0, 9.52, 0], [-0.82, 0, 9.3]], "electronic_permittivity_tensor": [[3.53, 0, 0.01], [0, 3.42, 0], [0.01, 0, 3.58]], "born_charges_e": [{"site": "K", "mean": 1.19, "tensor": [[1.19, -0.08, 0.04], [-0.1, 1.26, -0.04], [0.04, -0.01, 1.12]]}, {"site": "Zn1", "mean": 1.85, "tensor": [[1.77, 0, -0.07], [0, 1.39, 0], [-0.11, 0, 2.4]]}, {"site": "Zn2", "mean": 1.96, "tensor": [[2.05, -0.13, 0.02], [-0.25, 1.96, 0.11], [0.02, 0.32, 1.87]]}, {"site": "O1", "mean": -2.0, "tensor": [[-2.36, 0.34, -0.07], [0.23, -1.63, 0.08], [-0.08, 0.01, -2.01]]}, {"site": "O2", "mean": -2.08, "tensor": [[-1.77, 0.27, 0.04], [0.37, -2.28, 0.47], [0.08, 0.39, -2.18]]}], "infrared_active_frequencies_cm-1": [87, 94, 107, 111, 121, 129, 152, 158, 170, 174, 217, 220, 223, 260, 312, 350, 377, 388, 424, 452, 458, 477, 514, 586], "permittivity_that_each_adds": [0.32, 0.44, 0.69, 0.01, 0.03, 0.03, 0.15, 0.06, 0.48, 0.28, 0.1, 0.15, 0.04, 0.89, 0.49, 0.5, 0.52, 0.4, 0.08, 0.01, 0.31, 0.03, 0.17, 0.04], "other_optical_frequencies_cm-1": [83, 87, 112, 116, 119, 127, 135, 135, 153, 158, 172, 182, 205, 224, 235, 253, 258, 310, 354, 364, 384, 412, 438, 516, 548, 572, 640], "highest_polar_longitudinal_frequency_cm-1": 611}, "ground_state": {"method": "r²SCAN", "program": "dft", "energy_above_hull_meV_per_atom": 0, "magnetic_order": "none"}, "notes_on_the_results": {"notes": ["Of the 6.19 that the ions add to the mean permittivity, 0.89 comes from the vibration at 260 cm⁻¹ (kinetic energy 90% O), 0.69 from that at 107 cm⁻¹ (62% K and 31% Zn) and 0.52 from that at 377 cm⁻¹ (77% O and 23% Zn). The lowest vibration that adds 0.1 or more is at 87 cm⁻¹ (41% K, 41% Zn and 19% O), and adds 0.32. The polar vibrations' mean frequency, weighted by what each adds and taken over inverse squares, is 165 cm⁻¹.", "The lowest optical vibration's kinetic energy is 46% K and 45% Zn, and the highest one's 98% O.", "The structure's symmetry forbids piezoelectricity."]}, "run_times": {"this_property": ["r²SCAN DFPT Γ-point phonons, permittivity and Born charges with their ground state (18 atoms, 60 k-points, further k-points of its own for the field's response): 1.7 min on 16 vCPUs (AMD EPYC)."]}}